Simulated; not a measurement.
{"formula": "C14H15NO6", "space_group": "P-1", "property": "refractive index and optical absorption", "method": {"name": "r²SCAN+rVV10 by independent particles, moved to HSE06's gap, without excitons, local fields, phonons or spin–orbit coupling", "program": "dft", "known_error": "In our tests on three crystals of molecules or rare-gas atoms the refractive index was 6 to 9% too high, partly because their relaxed cells are denser than the measured ones."}, "notes": ["Local fields, which are strong in a molecule or a molecular ion, would lower the index most along its bonds, and can halve the birefringence, though they hardly changed a carbonate's.", "The onsets rest on HSE06's gap, which is too narrow in such crystals, and leave out excitons, which lower a real edge and so take back much of that error, or reverse it. In our two tests, that gap lay 0.3 and 0.4 eV above the measured edge of absorption.", "Coordinates of k are in the reciprocal axes of the conventional cell.", "The remaining notes are on the crystal's structure and ground state.", "In a crystal of molecules, the gap in r²SCAN+rVV10 was typically 35 to 45% narrower than by G₀W₀ in our tests."], "values": {"refractive_index_at_long_wavelengths": 1.73, "electronic_permittivity": 3.0, "refractive_index_at_589_nm": 1.79, "refractive_index_at_589_nm_by_polarisation": {"at 24° from b": 1.58, "perpendicular to the bc plane": 1.81, "at 13° from c": 1.96}, "birefringence_at_long_wavelengths": 0.313, "birefringence_at_589_nm": 0.38, "abbe_number": 16, "onset_of_direct_absorption_at_1_per_μm_eV": 3.44, "onset_above_band_gap_eV": 0.01, "onset_of_direct_absorption_at_10_per_μm_eV": 3.47, "direct_absorption_at_589_nm_per_μm": 0, "efficiency_of_an_ideal_solar_cell_0.5_μm_thick_by_direct_absorption_percent": 1.4}, "structure": {"cell": {"a": 7.588, "b": 8.179, "c": 12.318, "alpha": 78.74, "beta": 73.14, "gamma": 66.13}, "sites": [["C", "2i", 0.0518, 0.1839, 0.291], ["C", "2i", 0.0718, 0.7041, 0.9295], ["C", "2i", 0.0709, 0.8137, 0.1015], ["C", "2i", 0.1328, 0.1377, 0.8629], ["C", "2i", 0.1127, 0.6447, 0.7315], ["C", "2i", 0.1336, 0.2468, 0.0314], ["C", "2i", 0.1688, 0.7374, 0.999], ["C", "2i", 0.1755, 0.6064, 0.8281], ["C", "2i", 0.215, 0.5968, 0.3427], ["C", "2i", 0.2345, 0.1677, 0.9297], ["C", "2i", 0.2207, 0.5184, 0.6416], ["C", "2i", 0.2686, 0.4812, 0.4479], ["C", "2i", 0.2927, 0.9794, 0.4705], ["C", "2i", 0.3545, 0.0543, 0.3498], ["H", "2i", 0.0544, 0.6553, 0.3527], ["H", "2i", 0.1524, 0.84, 0.1504], ["H", "2i", 0.2102, 0.0761, 0.7837], ["H", "2i", 0.1752, 0.9304, 0.4789], ["H", "2i", 0.2141, 0.278, 0.0789], ["H", "2i", 0.2152, 0.3708, 0.4682], ["H", "2i", 0.2412, 0.08, 0.5309], ["H", "2i", 0.2804, 0.5153, 0.2706], ["H", "2i", 0.2699, 0.7059, 0.3245], ["H", "2i", 0.3084, 0.488, 0.8328], ["H", "2i", 0.3935, 0.1331, 0.902], ["H", "2i", 0.4008, 0.9548, 0.2896], ["H", "2i", 0.4202, 0.8663, 0.4918], ["H", "2i", 0.4283, 0.426, 0.4411], ["H", "2i", 0.4727, 0.1035, 0.3389], ["O", "2i", 0.0545, 0.0372, 0.2838], ["O", "2i", 0.1735, 0.5933, 0.5423], ["O", "2i", 0.1932, 0.2126, 0.3187], ["O", "2i", 0.34, 0.3674, 0.6554], ["O", "2i", 0.4553, 0.7001, 0.8581], ["O", "2i", 0.471, 0.6839, 0.0328], ["N", "2i", 0.3793, 0.7036, 0.9607]], "relaxed_in": "r²SCAN+rVV10", "starting_structure": "a measured one from the Crystallography Open Database"}, "ground_state": {"method": "r²SCAN+rVV10", "program": "dft", "energy_above_hull_meV_per_atom": 307, "magnetic_order": "none"}, "notes_on_the_results": {"notes": ["Every transition is moved up by 0.85 eV, which makes the least direct gap 3.44 eV, as in HSE06. That is also its band gap, to within 0.02 eV.", "The transition across r²SCAN+rVV10's least direct gap, at the zone-boundary point k = (0, 0.5, 0.5), is forbidden or nearly so: its Kane energy 2|p|²/m is under 0.01 eV. The first transition at that point whose mean Kane energy is 1 eV or more lies 1.07 eV higher. But absorption is strong just above that gap, so the transition across the least direct gap doesn't describe the edge.", "Some polarisation reaches 1 per μm at 3.44 eV, and at 4.18 eV all of them do, a spread of 0.74 eV. The first polarisation lies at 27° from c and the last at 24° from b, 82° apart. In between, the strongest absorption falls back to 1.8 per μm, at 3.93 eV.", "Up to 10 eV, the mean ε₂, smoothed by 0.1 eV, has 8 peaks, of which the lowest in energy and the most prominent are 0.89 at 3.6 eV, 3.0 at 4.5 eV, 1.9 at 5.7 eV and 2.1 at 7.0 eV.", "The remaining notes are on the crystal's structure and ground state.", "Its volume ends 8% smaller than in the measured structure from which it began. The calculation leaves out thermal and zero-point expansion."]}, "run_times": {"this_property": ["HSE06 single point with band energies (72 atoms, 18 k-points, bands at 8 k-points): 42 s on 32 vCPUs (Intel Xeon).", "r²SCAN+rVV10 single point with independent-particle optics (72 atoms, 32 k-points, 279 bands, k·p interpolation between the k-points): 76 s on 16 vCPUs (Intel Xeon).", "r²SCAN+rVV10 single point with independent-particle optics (72 atoms, 32 k-points, 1 k-point for the optics, 99 empty bands): 32 s on 16 vCPUs (AMD EPYC).", "Together these used 51 vCPU-minutes."]}}